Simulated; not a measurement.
{"property": "core-level binding energies and their shifts (XPS)", "surface": "amorphous SiO₂ with 4.1 OH per nm²", "species": "What this step leaves on the surface.", "step": "Later ligand exchange, on amorphous SiO₂ with 4.1 OH per nm²: first SnCl₄ binds at O–H and loses Cl as HCl; and in this step the grafted group loses Cl as HCl to another O–H", "equation": "O–H* + O–SnCl₃* → (O)₂SnCl₂* + HCl", "notation": "A star marks what is bound to the surface. The atoms before a grafted atom count the surface's hydrogens that its ligands have taken, and it may be bonded to more.", "molecules": ["SnCl₄, tin tetrachloride", "HCl, hydrogen chloride"], "structure_from": "r²SCAN+rVV10 in our DFT code relaxed it, after a search with a learned potential. In that functional the step's energy is +0.98 eV, where a negative one is downhill. That doesn't show that the step occurs, and the product may have lower forms.", "series": ["Core levels after a step on several surfaces: first SnCl₄ binds at X–H and loses Cl as HCl; and in this step the grafted group loses Cl as HCl to another X–H, changing the surface", "Core levels after a step on amorphous SiO₂ with 4.1 OH per nm²: first MCl₄ binds at O–H and loses Cl as HCl; and in this step the grafted group loses Cl as HCl to another O–H, changing the central atom M", "Core levels after a step on amorphous SiO₂ with 4.1 OH per nm²: first SnL₄ binds at O–H and loses L as HL; and in this step the grafted group loses L as HL to another O–H, changing the ligand L"], "slab": "The slab was cut from a glass that the learned potential PET-MAD-S 1.6 quenched from the melt, and that r²SCAN+rVV10 relaxed to zero stress. Its lower part is held, and the cut bonds there are capped with H or OH. That potential chose which silanols to condense, and annealed the top, and r²SCAN+rVV10 then chose among several forms. Here its cell has 60 O, 29 Si, 10 H, Sn and 2 Cl in all, on 1.45 nm², which makes 0.69 of the added species per nm². This is one patch of 1.5 nm² of one glass, whose sites differ from each other and from other patches'. It has strained small rings, and hollows about 5 Å deep. The clean face is metastable, as a rearranged form of a slab of 101 atoms lies about 1.6 eV lower in r²SCAN+rVV10.", "definition": "A binding energy is the energy that takes one electron out of that atom's core shell, with the other electrons relaxed and the nuclei held, as in the main line of an X-ray photoelectron spectrum (XPS). It counts from the clean face's vacuum level, with the substrate's own lines held where they are on the clean face, as spectra are aligned in practice. A measured spectrum counts from the sample's Fermi level, and so lies several eV lower, so it's the distances between the lines here, the substrate's included, that compare with one. A shift is this line less the other, so that a positive one is a higher binding energy. Its initial-state part is the change in the depth of the shell's Kohn–Sham level without a hole, and its final-state part is the rest, which is negative where the hole is better screened. Satellites, multiplets and vibrations are left out.", "method": "Plane-wave PAW DFT in VASP 6.6.1, in r²SCAN, HSE06 and PBEsol, all on that one structure, with a cutoff of 450 eV, real-space projectors, Gaussian smearing of 0.05 eV, the Γ point, and the Coulomb kernel cut off across the vacuum. The PAW files are O, Si_GW, H, Sn_d and Cl_GW. Each energy is the difference of two self-consistent total energies, with and without the hole (ΔSCF). The hole is spherical and has no spin, and the rest of the core is frozen. The runs have no spin. The electron leaves the slab. Our own classical correction turns the thin slab, with a hole in every cell, into a thick solid with one hole. It treats the hole as a charge in a layered dielectric (after Komsa and Pasquarello, Phys. Rev. Lett. 110, 095505, 2013), whose permittivity is the slab's own answer to a field in r²SCAN. With a hole the bands' fillings are held, with few or no empty bands, so VASP's warnings of too few bands and of their order are expected. The energy is minimised until a step gains under 3 meV, or for at most 16 steps (twice, if those still gain over 30), in PBEsol from the ground state's orbitals, and then in each other functional from the last one's. That aims at the state which grows out of the ground state, though where the hole pulls an empty level down, electrons can drift into it. Charges are Bader's, from critic2, and count the hole's own. They're only a rough guide to a shift, since a hole makes its atom's basin swell, and the border between two atoms of one element moves easily. So a species' gain of Bader electrons overstates what the hole draws from the slab, most of all where its atom is bonded to the surface. A bond here is a distance within about 0.4 Å of the sum of two covalent radii.", "scale": "The calculation gives only differences, so each functional is made to match one measured line of each element, which no shift depends on: Sn 3d5/2 at 484.9 eV from the Fermi level in white tin (as given by the X-Ray Data Booklet), with HSE06 made to match r²SCAN on SnMe4 gas instead; Cl 2p3/2 at 207.39 eV in HCl gas (as given by Beach, 1985); O 1s at 539.9 eV in H2O gas (as given by Ozaki et al., 2016); Si 2p3/2 at 107.1 eV in SiH4 gas (our estimate from the 107.3 eV that Ozaki et al., 2016 give for Si 2p, which we take for the doublet's centre). ", "known_errors": "Our lab check was on OH, water and small molecules on oxides, half of them on TiO₂. r²SCAN missed 14 measured shifts between two lines of one element in one sample by 0.30 eV on average, or 11% of their mean size (HSE06 by 0.31 eV and PBEsol by 0.29 eV), and by 1.1 at most, and had the right sign in 14 of the 14 of 0.2 eV or more. It missed 4 distances between lines of unlike elements by 0.34 eV on average, or 0.16% (HSE06 by 0.26 eV and PBEsol by 0.53 eV), and by 0.5 at most. That met our own marks. It had no case like this one, with such a species on this sort of substrate, so these values' errors may be larger. The scale of Sn is set in a metallic crystal, and carries over to other materials less well. On such scales r²SCAN's binding energies of gases were off from measurements by -0.1 to +0.1 eV for Sn, -1.2 to -0.3 eV for Ti, -1.1 to -0.3 eV for Cr, +0.3 to +0.4 eV for Fe and +0.2 to +0.9 eV for Co (at most 0.3%), and no other element was tested. A distance between such a line and another element's has that error too, and shifts between like compounds should be surer. On the molecules by which we chose the PAW files, r²SCAN's shifts differed on average from those of all-electron PySCF, whose whole core relaxes, by 0.03 eV for Sn (1%; 5 molecules; 0.17 eV in the final-state part alone), 0.09 eV for Cl (3%; 7 molecules; 0.03 eV in the final-state part alone), 0.03 eV for O (2%; 8 molecules; 0.05 eV in the final-state part alone) and 0.18 eV for Si (7%; 6 molecules; 0.11 eV in the final-state part alone). In tests on a few insulators and semiconductors, a line moved by 0.03 eV on average and 0.16 at most with the holes twice as far apart, at the same coverage (21 holes, in PBEsol); by 0.03 eV on average and 0.10 at most with a thicker slab (9 holes, in PBEsol); by 0.01 eV on average and 0.08 at most with a finer k-mesh (15 holes, in PBEsol); by 0.03 eV on average and 0.13 at most with a cutoff of 600 eV and exact projectors (9 holes, in r²SCAN). Between our thin slabs of one compound, the distance of the substrate's own lines from each other varies by up to about 0.4 eV (0.7 in SrTiO₃). No shift of a surface species from a free molecule was checked against measurements, and such a one also has the error of the face's vacuum level. The lines are for this coverage, and include the field of the species in the other cells. In three PBEsol tests outside metals, a quarter of the coverage moved a line by 0.14 to 0.37 eV, or 14 to 27% of the species' change to the vacuum level. A line also depends on its structure: bonds 0.02 Å shorter moved one molecule's Hf 4f by 0.22 eV.", "substrate": {"about": "Its own lines are of a hole on one atom near the clean slab's middle, which is only 5 Å under its outermost atoms, moved by their initial-state shifts to the mean of that element's atoms there.", "binding_energy_eV": {"Si 2p3/2": {"r²SCAN": 108.86, "HSE06": 108.91, "PBEsol": 108.59}, "O 1s": {"r²SCAN": 538.2, "HSE06": 538.17, "PBEsol": 538.16}}, "standard_deviation_of_those_atoms'_levels_in_r²SCAN_eV": {"Si": 0.18, "O": 0.16}, "electronic_permittivity_in_the_slab's_middle_in_r²SCAN": 2.3, "change_of_the_vacuum_level_from_the_clean_face's_in_r²SCAN_eV": 0.04}, "lines": [{"line": "Sn 3d5/2", "atom": "Sn1", "which_is": "Sn in Cl2Sn, bonded to 2 Cl, and to 2 O of the surface", "atoms_like_it_with_itself": 1, "bond_lengths_ang": {"Cl": [2.28, 2.29], "surface O": [1.93, 1.94]}, "height_over_the_clean_face's_outermost_heavy_atom_ang": 0.2, "binding_energy_eV": {"r²SCAN": 494.07, "HSE06": 494.19, "PBEsol": 493.8}, "shifts": [{"from": "free SnCl4's Sn bonded to 4 Cl", "eV": {"r²SCAN": -0.92, "HSE06": -0.87, "PBEsol": -0.92}, "initial-state_part_in_r²SCAN_eV": -0.43, "final-state_part_in_r²SCAN_eV": -0.49}], "in_r²SCAN": {"bader_charge_without_and_with_the_hole_e": [2.27, 2.52], "species'_gain_of_bader_electrons_with_the_hole": 0.32, "correction_for_the_hole's_images_already_included_eV": 2.38}}, {"line": "Cl 2p3/2", "atom": "Cl2", "which_is": "Cl in Cl2Sn, bonded to Sn", "atoms_like_it_with_itself": 2, "bond_lengths_ang": {"Sn": [2.29]}, "height_over_the_clean_face's_outermost_heavy_atom_ang": -1.0, "binding_energy_eV": {"r²SCAN": 205.65, "HSE06": 205.69, "PBEsol": 205.59}, "shifts": [{"from": "free SnCl4's Cl bonded to Sn", "eV": {"r²SCAN": -0.63, "HSE06": -0.59, "PBEsol": -0.68}, "initial-state_part_in_r²SCAN_eV": 0.05, "final-state_part_in_r²SCAN_eV": -0.68}], "in_r²SCAN": {"bader_charge_without_and_with_the_hole_e": [-0.49, 0.15], "species'_gain_of_bader_electrons_with_the_hole": 0.21, "correction_for_the_hole's_images_already_included_eV": 2.33}}, {"line": "O 1s", "atom": "O3", "which_is": "surface O bonded to Si, and to Sn of the species", "atoms_like_it_with_itself": 2, "bond_lengths_ang": {"Si": [1.61], "species Sn": [1.93]}, "height_over_the_clean_face's_outermost_heavy_atom_ang": 0.1, "binding_energy_eV": {"r²SCAN": 537.61, "HSE06": 537.61, "PBEsol": 537.64}, "shifts": [{"from": "the substrate's own line", "eV": {"r²SCAN": -0.6, "HSE06": -0.56, "PBEsol": -0.52}, "initial-state_part_in_r²SCAN_eV": -0.18, "final-state_part_in_r²SCAN_eV": -0.42}], "in_r²SCAN": {"bader_charge_without_and_with_the_hole_e": [-1.43, -0.81], "range_of_the_like_atoms'_initial-state_shifts_from_this_one_eV": [0.0, 0.15], "correction_for_the_hole's_images_already_included_eV": 2.33}}], "agreement_of_the_functionals": {"shifts_whose_sign_they_agree_on": 3, "shifts_whose_sign_they_disagree_on": 0, "their_mean_span": "0.07 eV, or 10% of the shifts' mean size"}, "clean_face's_top_atoms'_binding_energies_in_r²SCAN_eV": ["O bonded to H and Si, 0.0 Å deep: 537.80", "O bonded to H and Si, 0.4 Å deep: 538.92", "O bonded to 2 Si, 2.8 Å deep: 538.15"], "structure": {"about": "In Å, with z along the outward normal. The atoms with lines are numbered, and the rest of the species and the slab's nearest atoms follow.", "cell_ang": [[12.048, 0.0, 0.0], [-0.184, 12.041, 0.0], [0.0, 0.0, 23.0]], "atoms": ["Sn1 0.00 0.00 0.00", "Cl2 -1.92 0.40 -1.18", "O3 0.61 -1.83 -0.18", "Cl -0.20 0.50 2.22", "Si 0.74 -2.68 -1.53", "O 1.61 0.79 -0.76", "O -0.44 -3.78 -1.54", "O 2.12 -3.53 -1.52", "O 0.51 -1.69 -2.84", "Si 1.57 2.10 -1.71", "O 0.45 3.06 -1.07"]}, "run_times": ["the ground state of a slab in VASP, in PBEsol and then r²SCAN and then HSE06, with its answer to a field (102 atoms): 1,179 s on 16 vCPUs (AMD EPYC).", "a core hole of a slab in VASP, in PBEsol and then r²SCAN and then HSE06, 3 runs (102 atoms): 456 to 637 s each on 16 vCPUs (AMD EPYC, Intel Xeon)."]}